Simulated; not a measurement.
{"formula": "GdZrSb", "space_group": "I4/mmm", "property": "Mössbauer parameters", "of": {"nucleus": "121Sb"}, "method": {"name": "r²SCAN+rVV10", "program": "dft", "known_error": "In our tests its isomer shifts missed 16 measured ones by 0.5 mm/s on average, and its quadrupole couplings missed 83 measured ones of various elements, three of them Sb's, by 10% in the median."}, "notes": ["The parameters are for atoms at rest. Velocities are for the γ ray of 37.13 keV. The coupling is eQVzz, for the ground level's tabulated quadrupole moment Q of −543 mb (Stone, IAEA, INDC(NDS)-0833, 2021).", "The hyperfine field rests on the calculated magnetic order, leaves out its orbital and dipolar parts, and isn't given as a value. At Sb in Pd₂MnSb it was 15% too large (Phys. Rev. C 13, OSTI 7362589).", "The isomer shift is against InSb, from the density at the nucleus by a straight line that is fitted to the measured shifts of 16 sites. In our tests that line put InSb itself at +0.47 mm/s, and not at zero. How well it ranks similar crystals hasn't been tested.", "Spin–orbit coupling is left out, which can move the gradients at and beside Gd and Sb. In our tests it moved some heavy elements' by next to nothing, and Bi's in Bi₂Se₃ by over half.", "The gradients are those of the magnetic state, whose order, uneven filling of the orbitals or slight distortion can give a site a gradient or an asymmetry that the structure's symmetry forbids."], "caution": "The crystal's structure or ground state is in some doubt; see the notes after the results.", "values": {"sites": {"Sb": {"isomer_shift_mm_per_s": 2.06, "quadrupole_coupling_mm_per_s": -0.98, "Vzz_1e21_V_per_m2": 2.24, "asymmetry": 0, "Vzz_axis": "along c (towards a neighbouring Gd)", "contact_hyperfine_field_T": null}}}, "structure": {"cell": {"a": 4.267, "c": 16.85}, "sites": [["Gd", "4e", 0, 0, 0.1787], ["Zr", "4c", 0, 0.5, 0], ["Sb", "4e", 0, 0, 0.3709]], "relaxed_in": "r²SCAN+rVV10", "starting_structure": "a calculated one from the Materials Project"}, "ground_state": {"method": "r²SCAN+rVV10", "program": "dft", "energy_above_hull_meV_per_atom": 0, "magnetic_order": "ferromagnetic", "kind_of_order_is_decided_in_this_method": false}, "notes_on_the_results": {"notes": ["At Sb the calculation gives a contact hyperfine field of −21.9 T, counted as positive along the crystal's net spin moment.", "By Löwdin's projections, Sb's valence shell holds 1.45 s and 3.79 p electrons, of which the p orbital along the axis of Vzz holds 1.27 electrons, and the two across it 1.26 each on average. These counts move charge from anions to cations, so they compare only between sites with like neighbours, and to about 0.03 electron. In our tests an imbalance of under 0.2 electron followed the gradient poorly. In a few test crystals an s electron was worth about −19 mm/s of shift, and a p electron +1.", "The remaining notes are on the crystal's structure and ground state.", "The magnetic order is undecided, since the lowest states are too close to rank with confidence.", "r²SCAN+rVV10 can choose the wrong magnetic order in a metal."]}, "run_times": {"this_property": ["r²SCAN+rVV10 single point with electric field gradients, 2 runs (6 atoms, spin-polarised): 23 s (1,600 k-points) and 50 s (2,700 k-points) on 16 vCPUs (AMD EPYC).", "r²SCAN+rVV10 single point (6 atoms, 576 k-points, spin-polarised): 73 s on 4 vCPUs (AMD EPYC).", "Together these used 24 vCPU-minutes."]}}